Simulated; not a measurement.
{"formula": "NiPd2F8", "space_group": "C2/m", "property": "orbital make-up of the electronic states", "method": {"name": "r²SCAN+U (U = 2.4 eV on Ni), with Löwdin's projections of the states", "program": "our DFT code", "known_error": "In our tests on eleven compounds of Cr to Ni, VASP's U, which acts on other orbitals than our DFT code's, gave the d states 1 to 9 points more of the valence edge, in one made the lowest empty state another band's, and moved the d states' centre up by up to 0.4 eV and the anion's p down by up to 0.6 in the five where those were compared, while another choice of orbitals often changes a share by 10 to 60% of itself."}, "notes": ["Our DFT code projects the states on free atoms' orbitals, made orthogonal by Löwdin's method, and our own script averages over energy, so counts and shares are approximate.", "A shell's centre is the mean energy of the middle 80% of its filled states, over all its element's atoms, and its marks are the means around their 10% and 90% points. Its count includes its share of the bonds, so a formally empty shell has one too.", "What a shell has below the lowest energy that is counted, as in the 2s bands of N, O and F, is left out, so its count can be short.", "Energies are from the valence-band top, and states are counted down to −12 eV. A shell may have gaps between its marks, so its centre is a mean and needn't be a level. Weight in a distant band can pull a mark far out, and the centre too.", "The U lowers the filled states of the shell that it acts on and raises the empty ones, so these figures depend on its size.", "The shares of the highest filled and the lowest empty state are means over any states that are degenerate with them. Those within 0.3 eV can differ, since a flatter band nearby can outweigh that state.", "The rest of the states lies in shells that aren't named, such as most elements' outer s, or in no orbital, as between the atoms. Most metals' empty p shells aren't projected on, so their neighbours' counts and shares take in part of that weight.", "The remaining notes are on the crystal's structure and ground state.", "r²SCAN+U can choose the wrong magnetic order, or give one to a crystal that really has none."], "caution": "The crystal's structure or ground state is in some doubt; see the notes after the results.", "structure": {"cell": {"a": 9.021, "b": 6.589, "c": 4.544, "beta": 93.46}, "sites": [["Ni", "2a", 0, 0, 0], ["Pd", "4i", 0.375, 0, 0.7515], ["F", "4i", 0.1608, 0, 0.7329], ["F", "4i", 0.4037, 0, 0.2492], ["F", "8j", 0.1205, 0.2059, 0.2384]], "relaxed_in": "r²SCAN+U (U = 2.4 eV on Ni)", "starting_structure": "a calculated one from the Alexandria database"}, "values": {"filled_shells": {"Ni 3d": {"electrons_per_atom": 8.1, "centre_eV": -1.91, "lower_mark_eV": -4.9, "upper_mark_eV": -0.3}, "Pd 4d": {"electrons_per_atom": 7.9, "centre_eV": -2.49, "lower_mark_eV": -5.8, "upper_mark_eV": -0.3}, "F 2p": {"electrons_per_atom": 5.6, "centre_eV": -3.3, "lower_mark_eV": -5.6, "upper_mark_eV": -0.7}}, "shares_within_0.3_eV_of_the_valence_band_top_percent": {"F 2p": 44, "Pd 4d": 36, "Ni 3d": 18, "the rest": 2}, "shares_within_0.3_eV_of_the_conduction_band_bottom_percent": {"Pd 4d": 67, "F 2p": 27, "Ni 3d": 1, "the rest": 5}, "shares_of_the_highest_filled_state_percent": {"F 2p": 46, "Pd 4d": 39, "Ni 3d": 12, "the rest": 3}, "shares_of_the_lowest_empty_state_percent": {"Pd 4d": 71, "F 2p": 22, "Ni 3d": 1, "the rest": 6}}, "ground_state": {"method": "r²SCAN+U", "program": "our DFT code", "energy_above_hull_meV_per_atom": 76, "magnetic_order": "antiferromagnetic"}, "notes_on_the_results": {"notes": ["The remaining notes are on the crystal's structure and ground state.", "The crystal has moments on Pd, which has no U, and in our tests on such compounds the gap in r²SCAN+U was typically a third of HSE06's."]}, "run_times": {"this_property": ["Our DFT code, r²SCAN+U single point with density of states (22 atoms, 80 k-points, 704-point k-mesh for the density of states, spin-polarised): 3.3 min on 16 vCPUs (AMD EPYC)."]}}